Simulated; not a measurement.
{"formula": "CoNiRh", "space_group": "P2_1/m", "property": "plasma frequency and Fermi velocity", "method": {"name": "r²SCAN", "program": "The DFT code and BoltzTraP2 26.3.1", "known_error": "In our tests on 28 metals, its plasma frequencies missed the measured ones by 13% in the median and were mostly too high, most of all in the magnets Fe and FeSn, at 1.7 and 2.6 times the measured."}, "notes": ["BoltzTraP2 interpolated the bands from 5688 irreducible k-points. The sums over the Fermi surface are at 300 K, without spin–orbit coupling. The plasma frequency is Drude's, unscreened. All electrons are taken to have one mean free path λ, which isn't calculated. Correlations that make electrons heavier are left out.", "These are the figures of the magnetic order that is given, and can change much with that order.", "The remaining notes are on the crystal's structure and ground state.", "r²SCAN puts the magnetic metals Cr, Fe and Co too low in energy beside many of their compounds, so one that has been made can seem unstable, most of all where that element is among its competing phases.", "r²SCAN can give a metal moments that are too large, or that the real one lacks, and can choose the wrong order."], "caution": "The crystal's structure or ground state is in some doubt; see the notes after the results.", "structure": {"cell": {"a": 4.406, "b": 2.608, "c": 6.433, "beta": 104.09}, "sites": [["Co", "2e", 0.2329, 0.25, 0.4937], ["Ni", "2e", 0.0237, 0.25, 0.8324], ["Rh", "2e", 0.4786, 0.25, 0.1782]], "relaxed_in": "r²SCAN", "starting_structure": "a calculated one from the Alexandria database"}, "values": {"plasma_frequency_eV": 5.42, "rms_fermi_velocity_1e5_m_per_s": 3.76, "resistivity_times_mean_free_path_1e-16_ohm_m2": 7.64, "lowest_plasma_frequency_eV": 4.59, "highest_plasma_frequency_eV": 6.31, "resistivity_times_mean_free_path_along_best_axis_1e-16_ohm_m2": 5.43, "resistivity_times_mean_free_path_along_worst_axis_1e-16_ohm_m2": 11.7, "spin_polarisation_of_current_percent": 26}, "ground_state": {"method": "r²SCAN", "program": "dft", "energy_above_hull_meV_per_atom": 41, "magnetic_order": "ferromagnetic"}, "notes_on_the_results": {"notes": ["The plasma frequency is 6.31 eV along b, 5.21 at 7° from a and 4.59 at 7° from the normal to the ab plane, with a root mean square of 5.42.", "The resistivity times λ is 5.43 × 10⁻¹⁶ Ω m² along b, 8.14 at 2° from a and 11.7 at 2° from the normal to the ab plane, with a harmonic mean of 7.64.", "The mean plasma frequency is 4.30 eV for the majority spin and 3.29 eV for the minority spin, which add in squares. In these sums the two spins have 0.18 and 0.77 states per eV and atom, with root-mean-square velocities of 6.85 and 2.53 × 10⁵ m/s. With one relaxation time, the current's spin polarisation is 26%, in favour of the majority spin.", "The remaining notes are on the crystal's structure and ground state.", "The ground state leaves out spin–orbit coupling, which is strong on Rh, and can change or remove the moments, and with them the order and any gap."]}, "run_times": {"this_property": ["r²SCAN single point with band energies, 20 runs (6 atoms, 1,144 k-points, spin-polarised): from 14 s (bands at 320 k-points) to 47 s (bands at 518 k-points) on 16 vCPUs, summing to 11 min.", "BoltzTraP2, band interpolation and Boltzmann transport, 3 runs (6 atoms, 19 bands): from 33 s (784 irreducible k-points) to 60 s (2,075 irreducible k-points) on 4 vCPUs (AMD EPYC), summing to 2.2 min.", "BoltzTraP2, band interpolation and Boltzmann transport (6 atoms, 19 bands, 5,688 irreducible k-points): 95 s on 32 vCPUs (AMD EPYC).", "Together these used 3.9 vCPU-hours."]}}